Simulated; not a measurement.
{"formula": "C12H18Br4", "space_group": "Cc", "property": "spin–orbit splittings at the band edges", "method": {"name": "r²SCAN with spin–orbit coupling", "program": "dft", "known_error": "In our tests on 11 semiconductors with no atom heavier than tellurium, r²SCAN's split-off energies were typically 5% under the measured ones (in Carrier and Wei, arXiv:cond-mat/0403409), while its gaps are usually too narrow, and its spin splittings have had only one test against measurement (Sakano et al., arXiv:1205.3005)."}, "notes": ["The bands, and so the gap, were made self-consistent with spin–orbit coupling, with no atom moved.", "Coordinates of k are in the reciprocal axes of the conventional cell.", "The remaining notes are on the crystal's structure and ground state.", "In a crystal of molecules, the gap in r²SCAN+rVV10 was typically 35 to 45% narrower than by G₀W₀ in our tests."], "structure": {"cell": {"a": 6.545, "b": 31.113, "c": 7.548, "beta": 108.2}, "sites": [["C", "4a", 0, 0.0491, 0], ["C", "4a", 0.0085, 0.0815, 0.685], ["C", "4a", 0.1967, 0.1051, 0.2447], ["C", "4a", 0.2086, 0.1086, 0.7373], ["C", "4a", 0.2106, 0.0658, 0.1306], ["C", "4a", 0.2081, 0.1514, 0.7276], ["C", "4a", 0.3346, 0.1904, 0.0943], ["C", "4a", 0.3914, 0.2121, 0.9366], ["C", "4a", 0.3915, 0.4221, 0.3332], ["C", "4a", 0.4026, 0.1796, 0.7861], ["C", "4a", 0.4097, 0.1286, 0.3313], ["C", "4a", 0.4786, 0.1535, 0.1872], ["H", "4a", 0.0342, 0.3948, 0.899], ["H", "4a", 0.021, 0.017, 0.9513], ["H", "4a", 0.0443, 0.2709, 0.4905], ["H", "4a", 0.0487, 0.34, 0.3345], ["H", "4a", 0.0436, 0.0492, 0.6457], ["H", "4a", 0.0539, 0.1681, 0.6786], ["H", "4a", 0.0766, 0.1268, 0.1556], ["H", "4a", 0.1312, 0.0956, 0.3552], ["H", "4a", 0.1702, 0.1782, 0.043], ["H", "4a", 0.2333, 0.4362, 0.2646], ["H", "4a", 0.2682, 0.2361, 0.8747], ["H", "4a", 0.3184, 0.0707, 0.0474], ["H", "4a", 0.3629, 0.0918, 0.784], ["H", "4a", 0.3642, 0.3899, 0.3804], ["H", "4a", 0.3941, 0.1505, 0.4391], ["H", "4a", 0.3921, 0.4044, 0.0615], ["H", "4a", 0.4161, 0.1984, 0.6675], ["H", "4a", 0.4901, 0.132, 0.0766], ["Br", "4a", 0.2785, 0.3263, 0.7948], ["Br", "4a", 0.2901, 0.46, 0.6397], ["Br", "4a", 0.3119, 0.2344, 0.2777], ["Br", "4a", 0.3645, 0.02, 0.3069]], "relaxed_in": "r²SCAN+rVV10", "starting_structure": "a measured one from the Crystallography Open Database"}, "values": {"r²SCAN_gap_without_the_coupling_eV": 4.44, "r²SCAN_gap_with_the_coupling_eV": 4.42, "valence_top_at": "near k = (0.42, 0.92, −0.58)", "conduction_bottom_at": "near k = (0.02, 0.98, −0.48)", "valence_spin_splitting_meV": 10, "valence_spin_splitting_coefficient_α_eV_Å": 0.08, "conduction_spin_splitting_meV": 6}, "ground_state": {"method": "r²SCAN+rVV10", "program": "dft", "energy_above_hull_meV_per_atom": 88, "magnetic_order": "none"}, "notes_on_the_results": {"notes": ["Without the coupling, neither edge is a threefold level that lies clear of the other bands, so no split-off energy is given.", "Spins at the valence edge: the band's two branches lie 10 meV apart. The edge lies 0.153 Å⁻¹ from the zone-boundary point k = (0.5, 0.5, −0.5), where time reversal makes them meet, and 5.5 meV higher than the band there. Near that point they part by 2αk, with a linear coefficient α of 0.08 eV Å roughly along [0 0 1], under 0.05 along [0 1 1], and next to nothing at right angles to both. The spins keep mostly to one axis, roughly along [0 1 −3]. Their component along it makes up 92% of their squared length, with each direction of k weighted by its splitting squared. The points that are equivalent to it, or nearly, have other axes, and over them all the share is 59%. Rashba's pattern makes up 14% of the spins' squared length, with the same weights.", "Spins at the conduction edge: the band's two branches lie 6.2 meV apart. The edge lies 0.032 Å⁻¹ from the zone-boundary point k = (0, 1, 0.5), where time reversal makes them meet, and 3.1 meV lower than the band there. At that point another level lies only 4.2 meV away, so no one linear coefficient describes it. In the directions that were tried, a step of 0.004 Å⁻¹ parts the two levels nearest the gap as an α of up to 0.18 eV Å would, which doesn't count."]}, "run_times": {"this_property": ["r²SCAN single point, 2 runs (68 atoms): 12 s (15 k-points) and 27 s (60 k-points) on 16 vCPUs (AMD EPYC).", "r²SCAN single point with band energies, 2 runs (68 atoms, 15 k-points): 17 s (bands at 13 k-points) and 29 s (bands at 35 k-points) on 16 vCPUs (AMD EPYC).", "r²SCAN+SOC single point with band energies (68 atoms, 15 k-points, with a search for the band edges over many further k-points): 86 s on 16 vCPUs (AMD EPYC).", "Together these used 46 vCPU-minutes."]}}